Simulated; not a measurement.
{"formula": "CaLaCu", "space_group": "Cmcm", "property": "optical response and colour of a metal", "method": {"name": "r²SCAN", "program": "dft", "known_error": "In our tests on 21 metals, its reflectance near 633 nm missed the measured one by 4 percentage points in the median, but by 19 to 28 in copper, TiN and AuAl₂, and in an earlier test by 38 in VN."}, "notes": ["The spectrum is that of independent particles, without local fields or spin–orbit coupling. The free electrons' damping isn't calculated, but taken as 0.1 eV. The transitions between bands are smeared by 0.1 eV, and their lifetimes, which would smooth peaks and dips, are left out.", "A reflectance is a flat surface's at normal incidence, and the colour is that of its mirror reflection in daylight. They and ε are means over polarisations. The film is free-standing and has that mean ε, and the sunlight is AM1.5G. The sphere is far smaller than the wavelength, and a value for a range is a mean over photon energy.", "r²SCAN puts the filled d bands of Cu too high, so any transitions from them begin too low, in a true metal by some tenths of an eV. r²SCAN misplaces the f levels of La, so the transitions from or to them are unreliable.", "The lowest plasmon is taken as the first energy at which ε₁ rises through zero with an ε₂ under 2, or under 5 if that zero is sharp. The strongest peak of energy loss can lie far higher. Over 8 eV ε₁ often grazes zero, so the plasmon can be many eV wide, and another zero could have counted. Its energy hasn't been tested against measurement."], "structure": {"cell": {"a": 3.898, "b": 21.457, "c": 4.449}, "sites": [["Ca", "4c", 0, 0.1921, 0.25], ["La", "4c", 0, 0.4269, 0.25], ["Cu", "4c", 0, 0.0347, 0.25]], "relaxed_in": "r²SCAN", "starting_structure": "a calculated one from the Alexandria database"}, "values": {"unscreened_plasma_energy_of_free_electrons_eV": 3.03, "least_unscreened_plasma_energy_over_polarisations_eV": 2.72, "polarisation_of_plasmon_and_onset": "along c", "lowest_plasmon_eV": 10.31, "interband_onset_eV": null, "reflectance_percent": {"450 nm": 44, "550 nm": 60, "633 nm": 62, "650 nm": 63}, "permittivity_at_633_nm": {"ε1": -7.5, "ε2": 9.1}, "interband_ε2": {"0.5 eV": 64, "0.75 eV": 43, "1 eV": 36, "1.25 eV": 30, "1.5 eV": 17, "2 eV": 8.9, "3 eV": 5.5, "5 eV": 3.9}, "plasmonic_quality_−ε1/ε2_at_633_nm": 0.82, "colour_CIELAB": {"L*": 81, "a*": -1, "b*": 15, "C*": 15}, "sunlight_absorbed_by_an_opaque_piece_percent": 37, "daylight_through_a_10_nm_film_percent": 47, "width_of_hyperbolic_range_eV": 0.0, "absorption_of_a_small_sphere_in_water_um2_per_um3": {"400 to 700 nm": 37, "700 to 1350 nm": 5.7}, "mean_interband_ε2_from_800_to_2500_nm": 37}, "ground_state": {"method": "r²SCAN", "program": "dft", "energy_above_hull_meV_per_atom": 19, "magnetic_order": "none"}, "notes_on_the_results": {"notes": ["The free electrons' plasma energy is 3.03 eV (2.7 along a, 2.9 along b and 3.4 along c). The plasmon is given for light polarised along c, where the crystal conducts best. That polarisation's ε₁ first rises through zero at 3.62 eV, but with an ε₂ of 5.3 that is too damped to count as a plasmon. The lowest zero that is sharp, or has little loss, is the plasmon at 10.31 eV.", "For light polarised along c, the ε₂ of the transitions between bands is already over 1 at 0.3 eV, the lowest energy that is looked at, so no onset is given. A clear window, in which it stays under 1 just above the plasmon, is looked for only where the plasmon lies under 5 eV.", "At 633 nm, by axis, ε is −12 + 11i along a, −3.9 + 9.7i along b and −6.0 + 7.1i along c. Depending on the polarisation, it reflects 72% along a, 52% along b and 60% along c, a contrast of 20 points.", "The absorption of a small sphere of it in water has no strong, clear peak between 0.5 and 5 eV, but rises to 92 μm² per μm³ by 5 eV. The sphere's plasmon needs ε₁ near −3.5 and a small ε₂.", "From 5.62 eV to 6.13 eV, ε₁ is negative for one polarisation and positive for another, and that is the widest of several such stretches. But to count as hyperbolic it has to be larger in size than ε₂ in both, and no such range is 0.05 eV wide. Within that stretch it comes nearest at 5.96 eV, where ε is −2.3 + 3.2i along a, 0.46 + 3.6i along b and −0.25 + 3.4i along c."]}, "run_times": {"this_property": ["r²SCAN single point with independent-particle optics (6 atoms, 384 k-points, 192-point k-mesh for the optics, 127 bands, k·p interpolation between the k-points): 96 s on 4 vCPUs (AMD EPYC)."]}}